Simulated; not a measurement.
{"formula": "Ba2AuGa2", "space_group": "C2/c", "property": "Mössbauer parameters", "of": {"nucleus": "197Au"}, "method": {"name": "r²SCAN", "program": "dft", "known_error": "Those of linear gold(I) were 11 to 38% too small, and those of square-planar gold(III) up to 1.9 mm/s off, most of all where the measured one is near zero."}, "notes": ["Spin–orbit coupling is left out, which can move the gradients at and beside Au. In our tests it moved some heavy elements' by next to nothing, and Bi's in Bi₂Se₃ by over half.", "The line was fitted to shifts from −1.47 to +2.45 mm/s, so one outside that range may be further off."], "values": {"sites": {"Au": {"isomer_shift_mm_per_s": null, "quadrupole_splitting_mm_per_s": 2.29, "Vzz_1e21_V_per_m2": 20.0, "asymmetry": 0.69, "Vzz_axis": "at 81° to its shortest bond (to Ga)"}}}, "structure": {"cell": {"a": 11.107, "b": 7.445, "c": 7.442, "beta": 109.64}, "sites": [["Ba", "8f", 0.1821, 0.0606, 0.1657], ["Au", "4e", 0, 0.7116, 0.25], ["Ga", "8f", 0.0564, 0.3716, 0.4374]], "relaxed_in": "r²SCAN", "starting_structure": "a calculated one from the Alexandria database"}, "ground_state": {"method": "r²SCAN", "program": "dft", "energy_above_hull_meV_per_atom": 91, "magnetic_order": "none"}, "notes_on_the_results": {"notes": ["The parameters are for atoms at rest. Velocities are for the γ ray of 77.3 keV. The splitting has the sign of eQVzz, for the ground level's tabulated quadrupole moment Q of +547 mb (Stone, IAEA, INDC(NDS)-0833, 2021).", "At Au the isomer shift comes out as +4.73 mm/s.", "By Löwdin's projections in the DFT code, Au's d orbitals hold 9.60 electrons, and dxy + dx²−y² − (dxz + dyz)/2 − dz² is −0.05, with z along the axis of Vzz. These counts move charge from anions to cations, so they compare only between sites with like neighbours, and to about 0.03 electron. A positive imbalance makes Vzz more positive, but uneven p orbitals, which aren't counted, often outweigh it.", "The isomer shift is against a source in Pt, from the density at the nucleus by a straight line that is fitted to the measured shifts of 12 sites. It misses those by nearly a fifth of their range, so the shift isn't given as a value."]}, "run_times": {"this_property": ["r²SCAN single point with electric field gradients (10 atoms, 1,408 k-points): 40 s on 16 vCPUs (Intel Xeon).", "r²SCAN single point with electric field gradients on a coarser k-mesh as a check (10 atoms, 648 k-points): 52 s on 4 vCPUs (Intel Xeon).", "r²SCAN single point (10 atoms, 360 k-points): 14 s on 16 vCPUs (AMD EPYC).", "Together these used 18 vCPU-minutes."]}}